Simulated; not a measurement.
{"formula": "Cs3ScO3", "space_group": "P2_1/c", "property": "relaxed structure and formation energy", "method": {"name": "r²SCAN+rVV10", "program": "dft"}, "notes": ["A learned potential took the relaxation's first steps, and DFT finished it. No distortion of lower symmetry was looked for, except any that an order of spins or orbitals brings, so the crystal may be unstable against one.", "The hull is built from a list of measured and predicted phases of these elements, in the same method. Most of those were relaxed by a learned potential and then loosely by DFT, which in a few left the potential's cell as it was.", "In our tests the cohesive energies of 22 transition metals missed by 0.4 eV per atom on average, and a compound carries its elements' errors in proportion.", "A label such as Cs1 counts that element's sites, in the structure's order.", "The formation energy is relative to bcc Cs, hcp Sc (ferromagnetic in r²SCAN+rVV10, unlike the real metal; the moments lower that metal by about 40 meV per Sc atom) and O₂ molecules.", "The relaxed crystal is itself among the listed phases, one from the Materials Project.", "The gap in r²SCAN+rVV10 is typically 20 to 30% too narrow, by our tests."], "structure": {"cell": {"a": 8.056, "b": 7.248, "c": 11.672, "beta": 95.73}, "sites": [["Cs", "4e", 0.0482, 0.1178, 0.1553], ["Cs", "4e", 0.3512, 0.1658, 0.9265], ["Cs", "4e", 0.377, 0.6778, 0.8074], ["Sc", "4e", 0.1514, 0.5811, 0.0661], ["O", "4e", 0.0983, 0.0572, 0.4148], ["O", "4e", 0.2431, 0.6723, 0.5439], ["O", "4e", 0.2851, 0.0546, 0.6863]], "relaxed_in": "r²SCAN+rVV10", "before_relaxation": {"source": "a calculated one from the Alexandria database", "space_group": "P2_1/c", "cell": {"a": 8.14, "b": 7.494, "c": 11.956, "beta": 96.37}, "sites": [["Cs", "4e", 0.0521, 0.1257, 0.1559], ["Cs", "4e", 0.3439, 0.1601, 0.9242], ["Cs", "4e", 0.3784, 0.6755, 0.8078], ["Sc", "4e", 0.1491, 0.5833, 0.067], ["O", "4e", 0.1017, 0.0572, 0.4188], ["O", "4e", 0.235, 0.6734, 0.5448], ["O", "4e", 0.2827, 0.0428, 0.6902]]}}, "values": {"formation_energy_eV_per_atom": -2.259, "energy_above_hull_meV_per_atom": 2, "cohesive_energy_eV_per_atom": 4.42, "band_gap_eV": 3.39, "gap_is_direct": false, "least_direct_gap_eV": 3.43, "density_g_per_cm3": 4.82, "volume_Å3_per_atom": 24.22, "magnetic_order": "none", "dimensions_of_bonding": 3, "is_polar": false, "nearest_neighbours_Å": {"Sc–O": 1.95, "Cs–O": 2.85}, "neighbours": {"Cs1": "7 O at 3.00 to 3.72 Å and 2 Sc at 3.63 and 3.64 Å [1 more O at 4.29 Å]", "Cs2": "5 O (4 at 2.85 to 3.25 and 1 at 3.73 Å) and 6 Cs at 3.67 to 3.86 Å [1 more O at 4.36 Å]", "Cs3": "5 O at 2.86 to 3.25 Å", "Sc": "4 O at 1.95 to 2.05 Å [ScO₄, with angles of 86 to 118°]", "O1": "2 Sc at 2.04 and 2.05 Å (94° apart) and 4 Cs at 2.85 to 3.47 Å", "O2": "1 Sc at 1.96 Å and 6 Cs at 2.98 to 3.25 Å", "O3": "1 Sc at 1.95 Å and 6 Cs (4 at 2.86 to 3.13 and 2 at 3.63 to 3.73 Å)"}, "shortest_distances_of_other_pairs_Å": {"Sc–Sc": 2.99}, "lowest_mixture_of_other_formulas": [{"formula": "Cs8Sc2O7", "space_group": "P2_1/c", "share_of_atoms": 0.809, "formation_energy_eV_per_atom": -2.095, "structure_is_by_analogy": true}, {"formula": "CsScO2", "space_group": "Pna2_1", "share_of_atoms": 0.191, "formation_energy_eV_per_atom": -2.967, "structure_is_from": "OQMD"}], "energy_above_that_mixture_meV_per_atom": 2}, "notes_on_the_results": {"notes": ["Through its 4 O, Sc shares an edge with 1 Sc. That count leaves out Cs.", "Only estimates put some other structures of this formula higher, so one may still be lower. They rest partly on a stored DFT result in the DFT code's r²SCAN, shifted by a fit to the scale of the DFT code's r²SCAN+rVV10, and partly on a structure that a learned potential relaxed, and DFT didn't. Of those with another symmetry than this one, the nearest is in space group C2/m, and is estimated to lie about 10 meV per atom higher.", "No moments survive from a start with parallel spins.", "The band gap is indirect, from a point near k = (0.31, 0, −0.42) to Γ. The least direct gap lies at Γ. Here k is in the reciprocal axes of the conventional cell."], "on_the_method": {"known_error": "On compounds with a large volume per atom in our tests, it missed measured formation enthalpies by 0.06 eV per atom and volumes by 1.7% on average. Its competing phases and elements may have used any of our builds. Put on one zero, their energies agreed within 0.13 meV per atom in nine of ten, but about one magnetic run in fifty ended in another state."}}, "run_times": {"relaxation_and_ground_state": ["The learned potential PET-MAD, first guess at the structure, which DFT may not use (28 atoms): 13 s on 4 vCPUs (AMD EPYC).", "r²SCAN+rVV10 single point, 2 runs (28 atoms): 12 s (60 k-points) and 20 s (18 k-points, spin-polarised) on 16 vCPUs.", "r²SCAN+rVV10 relaxation (28 atoms, 18 k-points, 5 steps): 15 s on 16 vCPUs (Intel Xeon).", "r²SCAN+rVV10 single point with band energies, 3 runs (28 atoms, 18 k-points): from 15 s (bands at 10 k-points) to 20 s (bands at 15 k-points) on 16 vCPUs (Intel Xeon), summing to 52 s.", "Together these used 27 vCPU-minutes."]}}